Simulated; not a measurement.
{"formula": "Ag2HfTe3", "space_group": "C2/m", "property": "band gap", "method": {"name": "HSE06, without phonons or spin–orbit coupling, but for the values that name the coupling", "program": "dft", "known_error": "In our tests on nine compounds of Cu with an early transition metal, HSE06 was usually too wide, by 0.3 eV on average, and in two such oxides of Ag it was within 0.25."}, "notes": ["HSE06's band edges were sought on its k-mesh, at points where the ground state's bands lie at or near their edges, and where its own levels pointed to a narrower gap. So a place that symmetry doesn't fix is usually taken from those bands, and is only rough.", "The change that spin–orbit coupling makes to the gap is from HSE06 made self-consistent with it.", "Coordinates of k are in the reciprocal axes of the conventional cell."], "structure": {"cell": {"a": 20.942, "b": 4.199, "c": 7.515, "beta": 92.65}, "sites": [["Ag", "4i", 0.0392, 0, 0.1588], ["Ag", "4i", 0.2924, 0, 0.5482], ["Hf", "4i", 0.353, 0, 0.9353], ["Te", "4i", 0.0976, 0, 0.8335], ["Te", "4i", 0.2426, 0, 0.1958], ["Te", "4i", 0.4217, 0, 0.627]], "relaxed_in": "r²SCAN+rVV10", "starting_structure": "a calculated one, made by putting other elements into a structure from the Materials Project or the Crystallography Open Database and relaxing it with the learned potential PET-OMat"}, "values": {"band_gap_eV": 1.05, "gap_type": "indirect", "valence_top_at": "near k = (0, 0.13, 0)", "conduction_bottom_at": "zone-boundary point k = (0, 0, 0.5)", "least_direct_gap_eV": 1.16, "least_direct_gap_at": "zone-boundary point k = (1, 0, 0)", "band_gap_with_spin_orbit_eV": 0.89, "least_direct_gap_with_spin_orbit_eV": 1.1}, "ground_state": {"method": "r²SCAN+rVV10", "program": "dft", "energy_above_hull_meV_per_atom": 23, "band_gap_eV": 0.72, "band_gap_with_spin_orbit_eV": 0.59, "magnetic_order": "none"}, "run_times": {"this_property": ["HSE06 single point with band energies, 2 runs (12 atoms): 20 s (15 k-points, bands at 4 k-points) and 67 s (64 k-points, bands at 5 k-points) on 16 vCPUs (AMD EPYC).", "HSE06 single point (12 atoms, 64 k-points): 40 s on 16 vCPUs (AMD EPYC).", "HSE06+SOC single point with band energies (12 atoms, 15 k-points, bands at 4 k-points): 87 s on 32 vCPUs (AMD EPYC).", "Together these used 80 vCPU-minutes."]}}